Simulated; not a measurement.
{"series": "Core levels of the products of the adsorption of Al2Cl6 on the metals, nitrides and oxides that meet in selective deposition", "what_changes": "the surface", "about": "These values are gathered from the members' own records, and the series may have further members that aren't given here. A pair of members is compared in the methods that have both. The methods disagree on it if two put it in opposite orders, each by more than any stated margin, and it's otherwise too close to tell if one is within that margin. Signs are counted likewise. A percentage is null where the mean size is within the margin. Agreement between methods doesn't show that they're right.", "quantities": [{"quantity": "shift from free Al2Cl6's Al bonded to 4 Cl, in eV", "methods_and_checks": ["Plane-wave PAW DFT in VASP 6.6.1, as the difference of total energies with and without a core hole, corrected on a surface for the hole's periodic images. Each functional takes the same structure, which r²SCAN+rVV10 in our DFT code relaxed, mostly from a learned potential's proposal. Each element's binding energies are tied to one measured line, so the functionals' agreement on their size shows little, and it's their changes between members that test them. The runs have a frozen core, and on our test molecules r²SCAN's 2p shifts of Al, Si, P and S were on average 6 to 7% larger than all-electron PySCF's, by up to 0.6 eV, and some metals' were off by as large a share or more. A small shift whose initial- and final-state parts nearly cancel can be off by a larger one. A member with unlike atoms of an element gives the sort that its note names. Unless the quantity names an element, that atom can be of another element from one member to the next, as the one that binds comes first. Outside metals each face has its own zero, its vacuum level, so a change of binding energy between faces includes that of their potentials, and spectra wouldn't show it as it stands. Members can differ in their site and coverage, and their own records have the known errors."], "members": [{"member": "bare Cu(111)", "note": "2p3/2 of Al in Al2Cl5, bonded to 3 Cl, and to 3 Cu of the surface; counted from free Al2Cl6's Al bonded to 4 Cl; its sort is unchecked against measurements", "r²SCAN": -3.64, "RPBE": -3.67, "PBEsol": -3.42}, {"member": "α-cristobalite SiO₂(101) with 4.9 single silanols per nm²", "note": "2p3/2 of Al in AlCl3, bonded to 3 Cl, and to O of the surface; counted from free Al2Cl6's Al bonded to 4 Cl; its sort is unchecked against measurements", "r²SCAN": -1.84, "HSE06": -1.85, "PBEsol": -1.83}], "agreement": {"margin": 0.1, "all methods": {"on_each_member's_sign": {"agree": 2, "disagree": 0}, "on_each_pair's_order": {"agree": 1, "disagree": 0}}, "PBEsol against r²SCAN": {"on_each_member's_sign": {"agree": 2, "disagree": 0}, "on_each_pair's_order": {"agree": 1, "disagree": 0}, "mean_difference": 0.115, "mean_absolute_difference_as_percent_of_the_mean_size": 4.2, "mean_absolute_difference_in_changes_between_members_as_percent_of_their_mean_size": 11.7}}}, {"quantity": "shift from free Al2Cl6's Cl bonded to Al, in eV", "methods_and_checks": ["Plane-wave PAW DFT in VASP 6.6.1, as the difference of total energies with and without a core hole, corrected on a surface for the hole's periodic images. Each functional takes the same structure, which r²SCAN+rVV10 in our DFT code relaxed, mostly from a learned potential's proposal. Each element's binding energies are tied to one measured line, so the functionals' agreement on their size shows little, and it's their changes between members that test them. The runs have a frozen core, and on our test molecules r²SCAN's 2p shifts of Al, Si, P and S were on average 6 to 7% larger than all-electron PySCF's, by up to 0.6 eV, and some metals' were off by as large a share or more. A small shift whose initial- and final-state parts nearly cancel can be off by a larger one. A member with unlike atoms of an element gives the sort that its note names. Unless the quantity names an element, that atom can be of another element from one member to the next, as the one that binds comes first. Outside metals each face has its own zero, its vacuum level, so a change of binding energy between faces includes that of their potentials, and spectra wouldn't show it as it stands. Members can differ in their site and coverage, and their own records have the known errors."], "members": [{"member": "bare Cu(111)", "note": "2p3/2 of Cl, bonded to 3 Cu of the surface; counted from free Al2Cl6's Cl bonded to Al; its sort is unchecked against measurements", "r²SCAN": -3.07, "RPBE": -3.15, "PBEsol": -2.92}, {"member": "α-cristobalite SiO₂(101) with 4.9 single silanols per nm²", "note": "2p3/2 of Cl in AlCl3, bonded to Al; counted from free Al2Cl6's Cl bonded to Al; its sort is unchecked against measurements", "r²SCAN": -1.38, "HSE06": -1.39, "PBEsol": -1.38}], "agreement": {"margin": 0.1, "all methods": {"on_each_member's_sign": {"agree": 2, "disagree": 0}, "on_each_pair's_order": {"agree": 1, "disagree": 0}}, "PBEsol against r²SCAN": {"on_each_member's_sign": {"agree": 2, "disagree": 0}, "on_each_pair's_order": {"agree": 1, "disagree": 0}, "mean_difference": 0.075, "mean_absolute_difference_as_percent_of_the_mean_size": 3.4, "mean_absolute_difference_in_changes_between_members_as_percent_of_their_mean_size": 8.9}}}, {"quantity": "shift from the substrate's own line, of a surface atom that the species has changed, in eV", "methods_and_checks": ["Plane-wave PAW DFT in VASP 6.6.1, as the difference of total energies with and without a core hole, corrected on a surface for the hole's periodic images. Each functional takes the same structure, which r²SCAN+rVV10 in our DFT code relaxed, mostly from a learned potential's proposal. Each element's binding energies are tied to one measured line, so the functionals' agreement on their size shows little, and it's their changes between members that test them. The runs have a frozen core, and on our test molecules r²SCAN's 2p shifts of Al, Si, P and S were on average 6 to 7% larger than all-electron PySCF's, by up to 0.6 eV, and some metals' were off by as large a share or more. A small shift whose initial- and final-state parts nearly cancel can be off by a larger one. A member with unlike atoms of an element gives the sort that its note names. Unless the quantity names an element, that atom can be of another element from one member to the next, as the one that binds comes first. Outside metals each face has its own zero, its vacuum level, so a change of binding energy between faces includes that of their potentials, and spectra wouldn't show it as it stands. Members can differ in their site and coverage, and their own records have the known errors."], "members": [{"member": "bare Cu(111)", "note": "2p3/2 of surface Cu bonded to 9 Cu, and to Cl of the species; its sort is unchecked against measurements", "r²SCAN": -0.24, "RPBE": -0.25, "PBEsol": -0.26}, {"member": "α-cristobalite SiO₂(101) with 4.9 single silanols per nm²", "note": "1s of surface O bonded to H and Si, and to Al of the species; its sort is unchecked against measurements", "r²SCAN": 1.6, "HSE06": 1.62, "PBEsol": 1.51}], "agreement": {"margin": 0.1, "all methods": {"on_each_member's_sign": {"agree": 2, "disagree": 0}, "on_each_pair's_order": {"agree": 1, "disagree": 0}}, "PBEsol against r²SCAN": {"on_each_member's_sign": {"agree": 2, "disagree": 0}, "on_each_pair's_order": {"agree": 1, "disagree": 0}, "mean_difference": -0.055, "mean_absolute_difference_as_percent_of_the_mean_size": 6.0, "mean_absolute_difference_in_changes_between_members_as_percent_of_their_mean_size": 3.8}}}]}